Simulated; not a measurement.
{"formula": "MgTiZnIn", "space_group": "Pmmm", "property": "plasma frequency and Fermi velocity", "method": {"name": "r²SCAN", "program": "The DFT code and BoltzTraP2 26.3.1", "known_error": "In our tests on 28 metals, its plasma frequencies missed the measured ones by 13% in the median and were mostly too high, most of all in the magnets Fe and FeSn, at 1.7 and 2.6 times the measured."}, "notes": ["BoltzTraP2 interpolated the bands from 616 irreducible k-points. The sums over the Fermi surface are at 300 K, without spin–orbit coupling. The plasma frequency is Drude's, unscreened. All electrons are taken to have one mean free path λ, which isn't calculated. Correlations that make electrons heavier are left out.", "These are the figures of the magnetic order that is given, and can change much with that order.", "The remaining notes are on the crystal's structure and ground state.", "r²SCAN can give a metal moments that are too large, or that the real one lacks, and can choose the wrong order."], "structure": {"cell": {"a": 4.088, "b": 4.173, "c": 4.234}, "sites": [["Mg", "1a", 0, 0, 0], ["Ti", "1g", 0, 0.5, 0.5], ["Zn", "1f", 0.5, 0.5, 0], ["In", "1d", 0.5, 0, 0.5]], "relaxed_in": "r²SCAN", "starting_structure": "a calculated one from the Alexandria database"}, "values": {"plasma_frequency_eV": 3.33, "rms_fermi_velocity_1e5_m_per_s": 5.01, "resistivity_times_mean_free_path_1e-16_ohm_m2": 24.3, "lowest_plasma_frequency_eV": 2.64, "highest_plasma_frequency_eV": 3.67, "resistivity_times_mean_free_path_along_best_axis_1e-16_ohm_m2": 18.9, "resistivity_times_mean_free_path_along_worst_axis_1e-16_ohm_m2": 39.8}, "ground_state": {"method": "r²SCAN", "program": "dft", "energy_above_hull_meV_per_atom": 37, "magnetic_order": "antiferromagnetic"}, "notes_on_the_results": {"notes": ["The plasma frequency is 3.67 eV along a, 3.59 along b and 2.64 along c, with a root mean square of 3.33. On their own k-mesh, these sums have 0.31 states per eV and atom at the Fermi level.", "The resistivity times λ is 18.9 × 10⁻¹⁶ Ω m² along a, 22.0 along b and 39.8 along c, with a harmonic mean of 24.3."]}, "run_times": {"this_property": ["r²SCAN single point with band energies, 5 runs (8 atoms, 600 k-points, spin-polarised): from 14 s (bands at 107 k-points) to 24 s (bands at 320 k-points) on 16 vCPUs (AMD EPYC), summing to 94 s.", "BoltzTraP2, band interpolation and Boltzmann transport, 3 runs (8 atoms, 16 bands): from 7 s (107 irreducible k-points) to 13 s (616 irreducible k-points) on 4 vCPUs (AMD EPYC), summing to 28 s.", "Together these used 27 vCPU-minutes."]}}